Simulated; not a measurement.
{"property": "cleavage", "host": "Co", "host_structure": "fcc", "plane": "(1 0 0)", "series": ["The cleavage of fcc Co", "The cleavage of fcc crystals on (1 0 0)"], "definition": "The work of separation is the energy to part the crystal at a cut, per unit area, and so is the sum of the two new faces' energies. The rigid one moves the two sides apart with no atom relaxed, and the traction is its slope with the opening. The cut is the one with the lowest relaxed work that was found in the plane's own cell, and the lowest work also counts any wider cell that was searched. Griffith's toughness is the stress intensity at which a sharp mode-I crack on this plane releases the lowest work, by anisotropic elasticity in plane strain. It is given as a range over the directions of the crack's front. It leaves out lattice trapping and plastic flow, so a ductile metal's real toughness is far higher. The z axis is the plane's normal, so a slab's upper face is (1 0 0).", "method": "PBEsol in VASP 6.6.1 (a patched build), on 9 atoms that are 15.6 Å thick, in a cell of 2.45 × 2.45 Å, with about 12.5 Å of vacuum once they're apart. The learned potential PET-OMat ranked 1 cut of the plane's own cell, and searched the lowest for other forms, in 32 relaxations from shakes and bursts of heat. It searched 2 doubled cells and the 2×2 one likewise, for reconstructions and stepped cuts, in 273 more. PBEsol then relaxed the starts that are listed, and every value and structure here is DFT's. No atom was added or removed, and a reconstruction of a longer period would be missed. Proposed forms in which a layer peels off, or a whole dense plane of a clean face slides onto other sites, were left out, since in a metastable crystal they begin another phase. The slab's middle, with 3 of its atoms, was held as in the crystal. The rest was relaxed on 196 k-points, and the energy is on 529 k-points, with Methfessel–Paxton smearing of 0.16 eV and, where its faces differ, a dipole correction. A relaxation had that only if the slab has a gap and its two vacuum levels differ by over 1 eV. The closed cell has the same points in the plane, and its cut was opened by lengthening its third vector, with fewer points along that as it opens, which can move the curve's tail by up to 3% of the work. All values are from plane waves to 600 eV and the PAW dataset Co_sv_GW. Stresses were corrected for the basis's Pulay stress. The runs had collinear spin, from a ferromagnetic start. r²SCAN, RPBE and r²SCAN+rVV10 repeated the key energies, and the traction at PBEsol's peak, as single points on its structures, strained to their own lattices, but for r²SCAN+rVV10, which is on r²SCAN's. The other functionals had the starting moments of PBEsol's magnetic states, and tried no others. Bader's charges are from critic2. Neighbours are listed out to 2.99 Å, or to 1.22 times the nearest one's distance if that is more, and gaps are those on the k-mesh. There is no spin–orbit coupling, zero-point motion or temperature.", "known_errors": "The main method missed its check against published measurements, most of them taken from abstracts or at second hand: Griffith's toughness was off by 64% (1.3 MPa√m) at the median of 12 measured planes of metallic crystals, and too low in 9, as plastic flow adds to the real one, and the order was right in 60% of the pairs whose measurements differ by over 30%. The plane of lowest toughness was one that is seen to cleave most readily in 36 of 47 crystals. In a sample of planes, a finer k-mesh or a thicker slab moved the work by under 1%, but by 3% where a face reconstructs deeply. Single points in a second code, our DFT code, on the same structures gave most works within 2%, and all within about 4%. With dispersion a slab still attracts its images: twice the vacuum raised such functionals' works by up to 0.013 J/m², which is 3% of a layered crystal's. A harder search of the wider cells was then added wherever a wider form competes, except in metallic elements, but such a plane may have a still lower one. The traction is that of the cut of the lowest rigid work, and on the learned potential another cut's peak is over 10% lower in 4% of planes. r²SCAN overstates ferromagnetic metals' moments, so PBEsol is the main method here.", "rigid_work_of_separation_J_per_m2": {"PBEsol": 5.99, "r2SCAN": 4.98, "RPBE": 4.5, "r2SCAN+rVV10": 5.67}, "relaxed_work_of_separation_J_per_m2": {"PBEsol": 5.92, "r2SCAN": 4.94, "RPBE": 4.44, "r2SCAN+rVV10": 5.62}, "agreement_on_the_lowest_work": "The methods span 1.48 J/m², or 28% of their mean size.", "peak_traction_GPa": {"PBEsol": 39.0, "r2SCAN": 34.4, "RPBE": 30.6, "r2SCAN+rVV10": 36.4}, "agreement_on_the_traction": "The methods span 8.4 GPa, or 24% of their mean size.", "opening_at_the_peak_PBEsol_ang": 0.64, "Griffith_toughness_PBEsol_MPa_sqrt_m": [1.36, 1.4], "stiffness_along_the_normal_PBEsol_GPa": 346, "cut": {"bonds_broken_in_the_cell": "4 Co–Co of 2.45 Å", "outermost_atoms": "1 Co on both faces", "gap_between_its_atomic_planes_ang": 1.73, "bonds_broken_per_nm2": 66.5, "rigid_work_per_broken_bond_PBEsol_eV": 0.56}, "perfect_crystal_PBEsol": {"space_group": "Fm-3m (225)", "conventional_cell_to_which_the_indices_refer": {"a_ang": 3.468}, "atoms": [{"element": "Co", "neighbours_ang": "12 Co at 2.452", "bader_charge_e": 0.0, "moment_muB": 1.66}]}, "rigid_opening_PBEsol": {"columns": ["opening_ang", "energy_J_per_m2", "traction_GPa", "largest_moment_muB"], "rows": ["0 | 0.0 | -0.04 | 1.66", "0.15 | 0.152 | 18.5 | 1.7", "0.3 | 0.526 | 30.1 | 1.74", "0.45 | 1.033 | 36.5 | 1.78", "0.6 | 1.604 | 38.9 | 1.8", "0.64 | 1.761 | 39.0 | 1.81", "0.8 | 2.38 | 37.7 | 1.83", "1.05 | 3.265 | 32.4 | 1.85", "1.4 | 4.243 | 23.2 | 1.87", "1.9 | 5.122 | 12.6 | 1.88", "2.6 | 5.704 | 4.63 | 1.87", "3.6 | 5.946 | 0.86 | 1.87", "apart | 5.99 | – | 1.86"]}, "starts_on_the_coarser_mesh_PBEsol": [{"start": "the rigid cut", "work_J_per_m2": 5.92, "ended": "as the one given"}, {"start": "a shake of the best", "work_J_per_m2": 5.92}, {"start": "the potential's lowest", "cells": 2, "work_J_per_m2": 5.92}], "relaxed_slab_PBEsol": {"work_function_eV": 4.78, "moment_muB_per_cell": 14.9, "outermost_atoms_of_either_face": [{"element": "Co", "depth_ang": 0.0, "moved_outwards_ang": -0.05, "moved_sideways_ang": 0.0, "neighbours_ang": "4 Co at 2.405, 4 Co at 2.452", "bader_charge_e": 0.0, "moment_muB": 1.84}, {"element": "Co", "depth_ang": 1.67, "moved_outwards_ang": 0.01, "moved_sideways_ang": 0.0, "neighbours_ang": "4 Co at 2.405, 4 Co at 2.452, 4 Co at 2.468", "bader_charge_e": 0.0, "moment_muB": 1.65}], "structure": {"cell_ang": [[2.452, 0.0, 0.0], [0.0, 2.452, 0.0], [0.0, 0.0, 26.4]], "atoms_ang": ["Co 1.226 1.226 6.303", "Co 2.452 2.452 7.969", "Co 3.678 3.678 9.725", "Co 4.905 4.905 11.452", "Co 6.131 6.131 13.186", "Co 7.357 7.357 14.920", "Co 8.583 8.583 16.648", "Co 9.809 9.809 18.403", "Co 11.035 11.035 20.070"]}}, "run_times": ["PBEsol relaxation of the crystal, in VASP (1 atoms): 132 s on 16 vCPUs (AMD EPYC).", "a search of cuts and their faces on the learned potential PET-OMat (9 atoms): 43 s on 16 vCPUs (AMD EPYC).", "PBEsol relaxation of a slab, in VASP, 3 runs (9 to 18 atoms): 520 to 7,764 s each on 16 vCPUs (AMD EPYC, Intel Xeon).", "PBEsol relaxation of a slab, from a shake, in VASP (9 atoms): 2,201 s on 16 vCPUs (Intel Xeon).", "PBEsol single point of the closed cell, in VASP (9 atoms): 902 s on 16 vCPUs (AMD EPYC).", "PBEsol single point of a slab, in VASP, 2 runs (9 atoms): 530 to 722 s each on 16 vCPUs (AMD EPYC).", "PBEsol single point of a partly opened cut, in VASP, 11 runs (9 atoms): 438 to 806 s each on 16 vCPUs (AMD EPYC, Intel Xeon).", "r²SCAN relaxation of the crystal, in VASP (1 atoms): 196 s on 16 vCPUs (AMD EPYC).", "r²SCAN single point of the closed cell, in VASP (9 atoms): 2,389 s on 16 vCPUs (AMD EPYC).", "r²SCAN single point of a slab, in VASP, 2 runs (9 atoms): 1,184 to 1,470 s each on 16 vCPUs (AMD EPYC).", "r²SCAN single point of a partly opened cut, in VASP (9 atoms): 1,818 s on 16 vCPUs (AMD EPYC).", "RPBE relaxation of the crystal, in VASP (1 atoms): 104 s on 16 vCPUs (AMD EPYC).", "RPBE single point of the closed cell, in VASP (9 atoms): 897 s on 16 vCPUs (AMD EPYC).", "RPBE single point of a slab, in VASP, 2 runs (9 atoms): 472 to 564 s each on 16 vCPUs (AMD EPYC).", "RPBE single point of a partly opened cut, in VASP (9 atoms): 500 s on 16 vCPUs (AMD EPYC).", "r²SCAN+rVV10 single point of the closed cell, in VASP (9 atoms): 1,513 s on 16 vCPUs (AMD EPYC).", "r²SCAN+rVV10 single point of a slab, in VASP, 2 runs (9 atoms): 977 to 1,402 s each on 16 vCPUs (AMD EPYC).", "r²SCAN+rVV10 single point of a partly opened cut, in VASP (9 atoms): 1,749 s on 16 vCPUs (AMD EPYC).", "a search of faces in a wider cell on the learned potential PET-OMat, 3 runs (18 to 36 atoms): 82 to 364 s each on 16 vCPUs (AMD EPYC).", "PBEsol phonons and stiffness of the unstrained crystal, in VASP (32 atoms): 4,375 s on 32 vCPUs (AMD EPYC)."]}